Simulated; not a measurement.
{"material": "amorphous SiO₂", "defect": "Pd in place of Si", "method": "These results are calculated by density functional theory, in the hybrid HSE06 unless a key names another functional. The film is modelled by 6 periodic cells, with no surface, which were chosen from 12 for a low energy, a wide gap and few dangling bonds. First the learned potential PET-MAD-S 1.6 quenched them from the melt at about 80 K/ps, with springs to keep hot anions from pairing. r²SCAN then aged each by keeping whichever of over 100 local disturbances lowered it, and r²SCAN+rVV10 relaxed it to zero stress. Plain r²SCAN then relaxed its atoms once more. Each site is a random Si atom of a cell. The film only relaxes about the defect, and isn't melted or annealed with it, so an impurity that was there during growth may be bonded otherwise. Our plane-wave PAW DFT code relaxed each charge at fixed volume and spin, first in r²SCAN (500 eV) from distorted starts and from the neighbouring charges' structures, and then in HSE06 (450 eV) from the best of those, at the k-point (¼, ¼, ¼), with Γ too for the band edges. Spin–orbit coupling and zero-point motion are left out. Charged cells have Kumagai and Oba's correction, and vertical levels that of Gake et al., both in our own code, with the film's dielectric constants from perturbation theory in r²SCAN, at Γ in one to three of its cells.", "known_error": "In our tests, mostly on vacancies, H and main-group guests in oxides and nitrides, a site's thermodynamic level in HSE06 moved by 0.05 eV in VASP at the same structures (root mean square), by 0.2 in a cell four times as large, and by 0.2 with 60% more starts, which moved a mean of six sites by 0.1. Most hardly moved, and a few by 1 eV or more. Those starts moved HSE06's vertical levels by 0.4 eV, and formation energies in both HSE06 and r²SCAN by 0.2, apart from two sites in Si₃N₄. Where we compared them, HSE06's gaps of such cells lay from about 1.5 eV under measured ones (SiO₂ and AlN) to about 1 over (Nb₂O₅), so whether a level near an edge is in a real film's gap isn't settled.", "check_against_measurements": "In HSE06, eleven vertical levels in amorphous oxides were 0.9 eV from measured absorption, photoemission and detrapping energies (root mean square), which misses our bar of 0.6, though an absorption also has the attraction that these leave out. The error in a change was 1.2 eV, against 2.1 for predicting none. HSE06's thermodynamic levels in two silicate glasses failed against redox potentials in melts: under 80% of pairs were in order, and changes were worse than predicting none. A melt compensates each charge and these cells don't, and the errors follow the defect's charge, by about 1 eV for each unit.", "warnings": ["Some of these results are doubtful; see the notes after them."], "definitions": "A level is the Fermi level at which two relaxed charges are equal in energy, whatever barrier lies between them. A vertical level keeps the atoms of its first charge, and has no attraction between electron and hole. Each method's edges are its own highest filled and lowest empty levels of the same cell with nothing added. They can be tail states, and they and the film's own traps can lie on the miscoordinated atoms that a fast quench leaves. U is the level at which a charge gains an electron less that at which it loses one. It is given only at sites where every carrier is on or beside the defect, and the spin on the Pd changes in both steps with no bond between anions made or broken, so its mean needn't be the difference of the mean levels. A carrier counts as spread if under about half of it lies in a sphere of 15 atoms' volume. So small a cell can't hold a shallow, hydrogen-like state. A state with no unpaired electron is spin-restricted. Each method has its own state of each charge, which is the lowest that it found, except that one with a spread carrier has to be 0.7 eV lower to count, and one with a carrier trapped elsewhere 0.5 eV. Charges that weren't tried can be lower, as the film itself can trap further carriers. A bond is any contact within 0.45 Å of the covalent radii's sum that no third atom bridges at over 80°. Formation energies have the Fermi level at the method's own valence edge, and exchange atoms with fcc Pd and Si. They leave out what the glass itself gained, where undoing the defect shows a gain. If the Pd held all the change, its formal valence would be the charge plus 4. An atom's spin or share is that in its Voronoi cell.", "charges_tried": ["+1", "0", "−1", "−2"], "charges_left_out_as_too_large_for_the_cell": ["−3", "−4"], "site": "4 of 6", "place_angstrom": [2.54, 3.59, 5.66], "bonds_of_the_Si_that_was_there_in_r2scan": "O at 1.63, O at 1.63, O at 1.63, O at 1.64 Å", "the_host_cells_atoms_by_number_of_bonds_in_r2scan": {"O": {"2": 72}, "Si": {"4": 36}}, "structure_before_relaxing_made_from_the_r2scan_host": {"lattice_angstrom": [[11.41, 0.223, 0.147], [0.223, 12.046, -0.093], [0.147, -0.094, 12.041]], "positions_angstrom": {"O1": [6.45, 6.72, 9.76], "O2": [2.23, 5.91, 9.3], "O3": [4.02, 2.93, 5.45], "O4": [10.4, 8.56, 7.47], "O5": [5.74, 7.65, 3.22], "O6": [7.11, 5.96, 4.76], "O7": [0.32, 7.21, 5.34], "O8": [8.82, 6.35, 10.98], "O9": [1.37, 2.46, 5.57], "O10": [2.19, 7.84, 0.59], "O11": [10.82, 7.59, 9.81], "O12": [8.54, 3.82, 3.38], "O13": [9.56, 9.75, 0.67], "O14": [0.62, 6.13, 2.06], "O15": [2.11, 3.49, 10.1], "O16": [2.99, 0.72, 0.73], "O17": [9.32, 1.79, 11.4], "O18": [7.53, 3.39, 10.34], "O19": [2.1, 5.39, -0.1], "O20": [8.38, 8.29, 9.2], "O21": [4.98, 0.57, 4.84], "O22": [0.73, 9.84, 1.33], "O23": [10.17, 10.09, 9.67], "O24": [11.16, 5.97, 7.54], "O25": [3.62, 11.52, 2.97], "O26": [10.0, 3.88, 6.52], "O27": [7.49, 8.54, 4.92], "O28": [10.43, 8.42, 2.69], "O29": [8.2, 3.86, 0.78], "O30": [3.13, 5.92, 2.19], "O31": [2.86, -0.24, 10.22], "O32": [2.95, 11.1, 7.57], "O33": [11.42, 5.29, 10.76], "O34": [10.65, 7.32, 0.34], "O35": [8.27, 2.16, 5.46], "O36": [7.47, 8.48, 11.68], "O37": [3.11, 10.21, 0.08], "O38": [9.35, 5.94, 2.15], "O39": [6.85, 1.59, 12.06], "O40": [8.44, 2.44, 8.03], "O41": [0.8, 11.22, 8.96], "O42": [5.89, 10.27, 3.75], "O43": [2.76, 7.3, 4.4], "O44": [5.35, 11.64, 11.32], "O45": [9.19, 6.81, 5.99], "O46": [11.1, 11.71, 11.49], "O47": [2.26, 4.69, 4.49], "O48": [6.73, 4.58, 8.16], "O49": [2.59, 4.38, 7.09], "O50": [1.54, 11.88, 5.49], "O51": [7.61, 9.15, 2.22], "O52": [5.39, 0.44, 1.81], "O53": [3.8, 2.08, 2.99], "O54": [6.28, 2.6, 3.87], "O55": [11.81, 1.99, 10.95], "O56": [10.29, 11.2, 2.79], "O57": [11.46, 3.49, 8.66], "O58": [3.84, 10.42, 5.31], "O59": [6.74, 5.4, 2.25], "O60": [1.11, 9.35, 10.81], "O61": [11.14, 1.33, 4.03], "O62": [2.44, 7.03, 6.97], "O63": [10.72, 1.42, 1.46], "O64": [1.68, 9.3, 5.96], "O65": [4.7, 5.42, 4.09], "O66": [1.8, 1.4, 8.53], "O67": [9.22, 4.8, 8.84], "O68": [4.54, 5.96, 8.07], "O69": [8.6, 1.27, 3.06], "O70": [7.46, 11.13, 0.4], "O71": [6.77, 7.05, 7.12], "O72": [10.57, 1.37, 6.57], "Si73": [7.89, 2.45, 3.93], "Si74": [8.23, 4.77, 2.11], "Si75": [3.82, 0.72, 2.11], "Si76": [6.12, 0.23, 0.39], "Si77": [1.97, 6.35, 1.17], "Si78": [8.0, 2.65, 11.69], "Si79": [2.95, 5.78, 7.85], "Si80": [3.76, 11.54, 11.54], "Si81": [0.41, 1.15, 5.37], "Si82": [2.25, 11.88, 8.77], "Si83": [7.95, 3.77, 8.85], "Si84": [1.83, 7.72, 5.65], "Si85": [2.46, 10.69, 6.08], "Si86": [10.61, 7.2, 6.61], "Si87": [1.05, 2.46, 9.49], "Si88": [10.56, 6.99, 1.92], "Si89": [4.66, 11.19, 4.19], "Si90": [10.52, 4.55, 7.9], "Si91": [7.95, 9.63, 0.71], "Si92": [9.93, 8.66, 9.0], "Si93": [10.43, 6.55, 10.97], "Si94": [10.15, 0.79, 2.86], "Si95": [11.5, 10.68, 10.33], "Si96": [10.6, 9.87, 1.92], "Si97": [6.05, 6.09, 3.54], "Si98": [10.74, 1.23, 11.89], "Si99": [1.75, 9.32, 0.18], "Si100": [3.17, 5.84, 3.8], "Si101": [6.7, 8.92, 3.54], "Si102": [7.73, 7.46, 10.43], "Si103": [1.66, 4.98, 10.49], "Si104": [4.8, 2.09, 4.31], "Si105": [9.32, 2.41, 6.65], "Si106": [7.63, 7.13, 5.74], "Si107": [6.13, 6.09, 8.27], "Pd108": [2.54, 3.59, 5.66]}}, "gap_in_hse06_ev": 7.47, "gap_in_r2scan_ev": 6.37, "levels": [{"charges": "+1/0", "above_valence_edge_in_hse06_ev": 0.78, "below_conduction_edge_in_hse06_ev": 6.69, "above_valence_edge_in_r2scan_ev": 0.28}, {"charges": "0/−1", "above_valence_edge_in_hse06_ev": 2.71, "below_conduction_edge_in_hse06_ev": 4.76, "above_valence_edge_in_r2scan_ev": 2.21}, {"charges": "−1/−2", "above_valence_edge_in_hse06_ev": 5.14, "below_conduction_edge_in_hse06_ev": 2.33, "above_valence_edge_in_r2scan_ev": 4.44}], "vertical_levels": [{"from_charge": "+1", "to_charge": "0", "above_valence_edge_in_hse06_ev": 1.74, "below_conduction_edge_in_hse06_ev": 5.74}, {"from_charge": "0", "to_charge": "+1", "above_valence_edge_in_hse06_ev": -0.17, "below_conduction_edge_in_hse06_ev": 7.64, "notes_on_hse06": ["Here it lies within the valence band."]}, {"from_charge": "0", "to_charge": "−1", "above_valence_edge_in_hse06_ev": 3.72, "below_conduction_edge_in_hse06_ev": 3.75}, {"from_charge": "−1", "to_charge": "0", "above_valence_edge_in_hse06_ev": 1.77, "below_conduction_edge_in_hse06_ev": 5.7}, {"from_charge": "−1", "to_charge": "−2", "above_valence_edge_in_hse06_ev": 6.55, "below_conduction_edge_in_hse06_ev": 0.92}, {"from_charge": "−2", "to_charge": "−1", "above_valence_edge_in_hse06_ev": 3.95, "below_conduction_edge_in_hse06_ev": 3.53}], "u_by_charge_in_hse06_ev": {"0": 1.93, "−1": 2.43}, "states_in_hse06": [{"charge": "+1", "unpaired_electrons": 1, "carriers": "on or beside the defect", "lowest_of_the_charges_tried_at_fermi_levels": "below 0.78 eV", "formation_energy_in_r2scan_ev": 10.78, "correction_included_in_hse06_ev": 0.51, "bonds_of_the_added_Pd": "O at 1.86, O at 1.86, O at 1.87, O at 1.88 Å", "atoms_with_most_spin": [{"atom": "O9", "spin": 0.33, "from_the_added_atom_angstrom": 1.9, "bonds": "Si at 1.69, Pd at 1.87 Å"}, {"atom": "Pd108", "spin": 0.33}, {"atom": "O49", "spin": 0.3, "from_the_added_atom_angstrom": 1.9, "bonds": "Si at 1.67, Pd at 1.86 Å"}, {"atom": "O47", "spin": -0.17, "from_the_added_atom_angstrom": 1.9, "bonds": "Si at 1.69, Pd at 1.88 Å"}], "other_minima": [{"uncorrected_energy_over_this_in_hse06_ev": 0.22, "unpaired_electrons": 3}, {"uncorrected_energy_over_this_in_hse06_ev": 0.52, "unpaired_electrons": 5}], "unpaired_electrons_tried_in_either_method": [1, 3, 5], "starts": {"HSE06": 9, "r²SCAN": 26}, "largest_force_ev_per_angstrom": 0.034, "relaxed_positions_of_atoms_that_moved_over_0.15_angstrom": {"O2": [2.51, 6.01, 9.54], "O3": [4.13, 2.71, 5.67], "O9": [1.19, 2.42, 5.05], "O13": [9.5, 9.65, 0.58], "O19": [2.12, 5.35, 0.07], "O23": [10.26, 10.17, 9.49], "O30": [3.09, 6.08, 2.36], "O32": [3.08, 11.25, 7.56], "O33": [11.55, 5.39, 10.71], "O43": [2.91, 7.34, 4.67], "O45": [9.3, 6.74, 5.78], "O47": [2.13, 4.82, 4.63], "O49": [3.0, 4.52, 7.36], "O56": [10.1, 11.13, 2.66], "O61": [11.03, 1.08, 3.95], "O62": [2.37, 7.14, 7.22], "O64": [1.72, 9.36, 6.12], "O68": [4.71, 6.29, 8.05], "O71": [7.05, 7.06, 7.16], "Si79": [3.14, 6.03, 8.07], "Si81": [0.31, 0.99, 5.24], "Si84": [1.88, 7.79, 5.83], "Si94": [10.01, 0.69, 2.75], "Si100": [3.21, 5.93, 3.95], "Si103": [1.77, 5.04, 10.61], "Si107": [6.29, 6.15, 8.27], "Pd108": [2.46, 3.48, 5.91]}}, {"charge": "0", "unpaired_electrons": 2, "carriers": "on or beside the defect", "lowest_of_the_charges_tried_at_fermi_levels": "above 0.78 eV and below 2.71 eV", "formation_energy_in_r2scan_ev": 11.05, "bonds_of_the_added_Pd": "O at 1.87, O at 1.88, O at 1.95, O at 1.95 Å", "atoms_with_most_spin": [{"atom": "Pd108", "spin": 0.91}, {"atom": "O3", "spin": 0.31, "from_the_added_atom_angstrom": 1.9, "bonds": "Si at 1.62, Pd at 1.95 Å"}, {"atom": "O9", "spin": 0.27, "from_the_added_atom_angstrom": 1.9, "bonds": "Si at 1.64, Pd at 1.88 Å"}, {"atom": "O47", "spin": 0.24, "from_the_added_atom_angstrom": 2.0, "bonds": "Si at 1.63, Pd at 1.95 Å"}], "other_minima": [{"uncorrected_energy_over_this_in_hse06_ev": 0.04, "unpaired_electrons": 0}, {"uncorrected_energy_over_this_in_hse06_ev": 0.52, "unpaired_electrons": 4}], "unpaired_electrons_tried_in_either_method": [0, 2, 4], "starts": {"HSE06": 3, "r²SCAN": 16}, "largest_force_ev_per_angstrom": 0.026, "relaxed_positions_of_atoms_that_moved_over_0.15_angstrom": {"O1": [6.59, 6.67, 9.78], "O2": [2.57, 6.01, 9.55], "O3": [4.2, 2.58, 5.76], "O4": [10.22, 8.53, 7.4], "O7": [0.43, 7.36, 5.42], "O9": [1.23, 2.43, 5.04], "O19": [2.17, 5.36, 0.08], "O20": [8.38, 8.43, 9.31], "O21": [5.21, 0.44, 4.77], "O23": [10.25, 10.19, 9.5], "O30": [3.06, 6.16, 2.4], "O31": [2.83, -0.1, 10.32], "O32": [3.12, 11.31, 7.61], "O33": [11.59, 5.44, 10.73], "O42": [5.83, 10.12, 3.69], "O43": [2.95, 7.45, 4.69], "O45": [9.32, 6.76, 5.72], "O47": [2.05, 5.0, 4.7], "O49": [3.06, 4.52, 7.37], "O53": [3.84, 2.06, 3.16], "O56": [10.1, 11.12, 2.68], "O61": [11.04, 1.06, 3.98], "O62": [2.36, 7.13, 7.24], "O64": [1.76, 9.39, 6.22], "O68": [4.72, 6.36, 8.03], "O71": [7.09, 7.04, 7.15], "Si79": [3.16, 6.0, 8.04], "Si81": [0.37, 1.04, 5.25], "Si82": [2.33, 12.02, 8.81], "Si84": [1.91, 7.84, 5.87], "Si85": [2.56, 10.78, 6.18], "Si93": [10.54, 6.65, 10.94], "Si94": [10.03, 0.68, 2.78], "Si100": [3.14, 5.98, 4.0], "Si103": [1.82, 5.06, 10.61], "Si104": [4.89, 1.99, 4.42], "Si107": [6.29, 6.16, 8.26], "Pd108": [2.5, 3.52, 5.89]}}, {"charge": "−1", "unpaired_electrons": 1, "carriers": "on or beside the defect", "lowest_of_the_charges_tried_at_fermi_levels": "above 2.71 eV and below 5.14 eV", "formation_energy_in_r2scan_ev": 13.26, "correction_included_in_hse06_ev": 0.3, "bonds_of_the_added_Pd": "O at 1.93, O at 1.95, O at 1.99, O at 2.00 Å", "atoms_with_most_spin": [{"atom": "Pd108", "spin": 0.62}, {"atom": "O3", "spin": 0.17, "from_the_added_atom_angstrom": 2.0, "bonds": "Si at 1.58, Pd at 2.00 Å"}, {"atom": "O47", "spin": 0.16, "from_the_added_atom_angstrom": 2.0, "bonds": "Si at 1.59, Pd at 1.99 Å"}], "other_minima": [{"uncorrected_energy_over_this_in_hse06_ev": 0.15, "unpaired_electrons": 3}], "unpaired_electrons_tried_in_either_method": [1, 3], "starts": {"HSE06": 2, "r²SCAN": 21}, "largest_force_ev_per_angstrom": 0.014, "relaxed_positions_of_atoms_that_moved_over_0.15_angstrom": {"O1": [6.65, 6.62, 9.75], "O2": [2.72, 6.01, 9.69], "O3": [4.24, 2.7, 5.76], "O4": [10.21, 8.55, 7.39], "O7": [0.49, 7.36, 5.47], "O8": [8.99, 6.42, 10.95], "O9": [1.33, 2.25, 4.95], "O11": [10.89, 7.72, 9.76], "O13": [9.47, 9.66, 0.54], "O15": [2.17, 3.55, 10.28], "O18": [7.43, 3.3, 10.23], "O19": [2.18, 5.35, 0.18], "O20": [8.4, 8.44, 9.32], "O21": [5.17, 0.48, 4.77], "O23": [10.26, 10.2, 9.49], "O29": [8.08, 3.86, 0.66], "O30": [3.03, 6.22, 2.51], "O31": [2.82, -0.1, 10.32], "O32": [3.12, 11.38, 7.59], "O33": [11.66, 5.49, 10.74], "O36": [7.37, 8.38, 11.72], "O38": [9.28, 5.92, 1.99], "O41": [0.93, 11.27, 8.9], "O42": [5.81, 10.15, 3.71], "O43": [3.04, 7.38, 4.84], "O45": [9.36, 6.81, 5.67], "O47": [2.08, 4.93, 4.75], "O49": [3.08, 4.47, 7.54], "O50": [1.47, 11.73, 5.53], "O56": [10.01, 11.1, 2.64], "O57": [11.55, 3.65, 8.72], "O61": [10.98, 0.98, 3.98], "O62": [2.33, 7.04, 7.37], "O63": [10.59, 1.36, 1.42], "O64": [1.86, 9.32, 6.38], "O66": [1.83, 1.55, 8.62], "O68": [4.76, 6.42, 8.03], "O69": [8.47, 1.22, 2.99], "O71": [7.14, 7.03, 7.13], "Si77": [1.95, 6.41, 1.37], "Si79": [3.22, 5.93, 8.12], "Si81": [0.39, 1.0, 5.21], "Si82": [2.33, 12.04, 8.8], "Si84": [1.97, 7.77, 5.99], "Si85": [2.54, 10.76, 6.2], "Si87": [1.08, 2.6, 9.59], "Si93": [10.6, 6.68, 10.94], "Si94": [9.98, 0.66, 2.78], "Si96": [10.46, 9.79, 1.83], "Si100": [3.15, 5.92, 4.1], "Si103": [1.89, 5.07, 10.69], "Si104": [4.86, 2.05, 4.45], "Si106": [7.78, 7.08, 5.64], "Si107": [6.31, 6.15, 8.22], "Pd108": [2.41, 3.45, 6.04]}}, {"charge": "−2", "unpaired_electrons": 2, "carriers": "on or beside the defect", "lowest_of_the_charges_tried_at_fermi_levels": "above 5.14 eV", "formation_energy_in_r2scan_ev": 17.7, "correction_included_in_hse06_ev": 1.44, "bonds_of_the_added_Pd": "O at 2.08, O at 2.08, O at 2.09, O at 2.13 Å", "atoms_with_most_spin": [{"atom": "Pd108", "spin": 1.52}, {"atom": "O3", "spin": 0.14, "from_the_added_atom_angstrom": 2.1, "bonds": "Si at 1.55, Pd at 2.09 Å"}, {"atom": "O47", "spin": 0.12, "from_the_added_atom_angstrom": 2.1, "bonds": "Si at 1.56, Pd at 2.13 Å"}], "other_minima": [{"uncorrected_energy_over_this_in_hse06_ev": 0.31, "unpaired_electrons": 0}], "unpaired_electrons_tried_in_either_method": [0, 2], "starts": {"HSE06": 2, "r²SCAN": 16}, "largest_force_ev_per_angstrom": 0.019, "relaxed_positions_of_atoms_that_moved_over_0.15_angstrom": {"O1": [6.71, 6.64, 9.8], "O2": [2.85, 6.06, 9.93], "O3": [4.49, 2.97, 5.59], "O4": [10.24, 8.49, 7.43], "O7": [0.56, 7.3, 5.58], "O8": [9.07, 6.38, 10.97], "O9": [1.31, 1.85, 5.56], "O11": [10.96, 7.71, 9.8], "O12": [8.58, 3.78, 3.24], "O15": [2.23, 3.56, 10.48], "O18": [7.39, 3.27, 10.26], "O19": [2.29, 5.33, 0.38], "O20": [8.47, 8.44, 9.4], "O23": [10.32, 10.2, 9.47], "O24": [10.98, 5.94, 7.56], "O26": [10.11, 3.67, 6.64], "O29": [8.11, 3.9, 0.65], "O30": [3.04, 6.52, 2.64], "O32": [3.01, 11.47, 7.46], "O33": [11.77, 5.52, 10.91], "O34": [10.75, 7.46, 0.39], "O36": [7.46, 8.34, 11.81], "O40": [8.27, 2.36, 7.93], "O41": [0.91, 11.4, 8.92], "O42": [5.74, 10.19, 3.79], "O43": [3.16, 7.27, 5.1], "O45": [9.37, 6.85, 5.66], "O47": [2.15, 4.84, 4.64], "O49": [3.18, 4.35, 7.92], "O50": [1.08, 11.32, 5.56], "O54": [6.3, 2.52, 3.67], "O55": [11.83, 2.09, 11.06], "O56": [10.11, 11.12, 2.7], "O57": [11.6, 3.67, 8.86], "O58": [3.64, 10.45, 5.23], "O61": [10.99, 1.05, 4.03], "O62": [2.25, 6.83, 7.57], "O64": [2.0, 9.16, 6.66], "O66": [1.96, 1.62, 8.75], "O67": [9.19, 4.6, 8.9], "O68": [4.77, 6.49, 8.13], "O71": [7.16, 7.03, 7.16], "O72": [10.3, 1.08, 6.55], "Si77": [1.99, 6.48, 1.46], "Si79": [3.27, 5.84, 8.35], "Si81": [0.23, 0.77, 5.39], "Si82": [2.35, 12.08, 8.77], "Si84": [2.04, 7.62, 6.2], "Si85": [2.38, 10.64, 6.2], "Si87": [1.18, 2.64, 9.7], "Si93": [10.67, 6.69, 11.0], "Si94": [10.05, 0.68, 2.81], "Si95": [11.59, 10.79, 10.23], "Si100": [3.19, 5.9, 4.16], "Si102": [7.9, 7.43, 10.53], "Si103": [1.99, 5.09, 10.88], "Si106": [7.78, 7.13, 5.66], "Si107": [6.32, 6.18, 8.27], "Pd108": [2.53, 3.41, 6.18]}}], "notes_on_the_results": {"warnings": ["HSE06 often shares a hole between two O in silica, as at five of our six sites of Al there, where spin resonance finds it on one."]}}